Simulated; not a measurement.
{"formula": "AcAs", "space_group": "Fm-3m", "property": "refractive index and optical absorption", "method": {"name": "r²SCAN with spin–orbit coupling, by independent particles, with the shift that would give HSE06's gap without the coupling, and without excitons, local fields or phonons", "program": "dft", "known_error": "In our tests it missed 15 measured gaps of compounds of Tl, Pb or Bi by 0.4 eV on average, mostly too low, and eight refractive indices were 4% too high."}, "notes": ["Each transition is smeared by 0.1 eV, which limits how well an onset is placed.", "The remaining notes are on the crystal's structure and ground state.", "With spin–orbit coupling a gap in r²SCAN+rVV10 is usually too narrow, so it needn't be nearer the real one than the gap without."], "caution": "Some of these results are doubtful; see the notes after them.", "structure": {"cell": {"a": 6.417}, "sites": [["Ac", "4a", 0, 0, 0], ["As", "4b", 0.5, 0.5, 0.5]], "relaxed_in": "r²SCAN+rVV10", "starting_structure": "a calculated one, made by putting other elements into a structure from the Materials Project or the Crystallography Open Database and relaxing it with the learned potential PET-OMat"}, "values": {"refractive_index_at_long_wavelengths": 3.8, "electronic_permittivity": 14.4, "refractive_index_at_589_nm": 3.17, "abbe_number": null, "onset_of_direct_absorption_at_1_per_μm_eV": 0.43, "onset_above_band_gap_eV": 0.15, "onset_of_direct_absorption_at_10_per_μm_eV": 1.13, "direct_absorption_at_589_nm_per_μm": 22, "efficiency_of_an_ideal_solar_cell_0.5_μm_thick_by_direct_absorption_percent": 4.1}, "ground_state": {"method": "r²SCAN+rVV10", "program": "dft", "energy_above_hull_meV_per_atom": 0, "magnetic_order": "none"}, "notes_on_the_results": {"notes": ["Every transition is moved up by 0.18 eV, which without the coupling would make the least direct gap 0.70 eV, as in HSE06. The coupling narrows r²SCAN's least direct gap by 0.26 eV, to 0.26 eV, which the shift makes 0.43 eV. It narrows r²SCAN's band gap by 0.14 eV, and the same change turns the 0.42 eV in HSE06 into 0.28 eV.", "Up to 7 eV, the mean ε₂, smoothed by 0.1 eV, has peaks of 6.8 at 2.3 eV and 10 at 5.2 eV.", "Light of 589 nm lies above the direct gap, so the index there is the real part of a complex one, which we haven't tested and which can change fast with the wavelength. The index doesn't rise from 656 nm to 486, where it is 3.21 and 2.97, so it has no Abbe number.", "Sunlight (AM1.5G) offers 69.0 mA/cm² above the band gap of 0.28 eV, of which a film 500 nm thick on a mirror, with no reflection at its front, absorbs 66.6 by direct transitions. With only the radiative loss of a perfect absorber with that gap, a film's efficiency would be 4.1%.", "Without the coupling, by the same functional and shift, absorption would reach 1 per μm at 0.70 eV, which is 0.28 eV above its band gap of 0.42 eV; at 589 nm the absorption would be 22 per μm and the index 3.14; a film's efficiency would be 9.4%.", "The onsets share the error of HSE06's gap. In our tests on 27 semiconductors to which it gave under 1 eV, HSE06 missed the measured gap by 0.2 eV on average.", "The remaining notes are on the crystal's structure and ground state.", "In r²SCAN+rVV10, a gap as narrow as this crystal's is often half the real one, or less."]}, "run_times": {"this_property": ["r²SCAN single point, 2 runs (2 atoms): 2 s (5×5×5 k-mesh) and 3 s (8×8×8 k-mesh) on 4 vCPUs (Intel Xeon).", "r²SCAN single point with band energies, 4 runs (2 atoms, 7×7×7 k-mesh): from 3 s (bands at 5 k-points) to 9 s (bands at 72 k-points) on 4 vCPUs (Intel Xeon), summing to 18 s.", "HSE06 single point (2 atoms, 6×6×6 k-mesh): 11 s on 16 vCPUs (Intel Xeon).", "HSE06 single point with band energies (2 atoms, 6×6×6 k-mesh, bands at 3 k-points): 12 s on 16 vCPUs (AMD EPYC).", "r²SCAN+SOC single point with band energies (2 atoms, 6×6×6 k-mesh, with a search for the band edges over many further k-points): 21 s on 4 vCPUs (Intel Xeon).", "r²SCAN+SOC single point with independent-particle optics (2 atoms, 432 k-points, 54,000-point k-mesh for the optics, 50 empty bands): 7.2 min on 16 vCPUs (Intel Xeon).", "r²SCAN single point with independent-particle optics, 2 runs (2 atoms, 25 empty bands): 17 s (8×8×8 k-mesh, k·p interpolation between the k-points) and 2.5 min (432 k-points, 54,000-point k-mesh for the optics) on 4 vCPUs (Intel Xeon).", "Together these used 2.3 vCPU-hours."]}}